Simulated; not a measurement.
{"formula": "TaN", "space_group": "Fm-3m", "property": "dilute substitutional solute", "of": {"solute": "Si"}, "method": {"name": "r²SCAN supercell, relaxed in a fixed cell and corrected for its strain", "program": "dft", "known_error": "In pure non-magnetic metals, plain r²SCAN missed 22 measured heats of solution by 0.13 eV on average and up to 0.5, 32 changes of volume by 0.6 Å³ and up to 3.8, with transition metals' the worst, and 18 bindings with a vacancy by 0.07 eV and up to 0.2, and all three heats at saturation were 0.3 to 0.7 eV too high; no compound was checked."}, "notes": ["One atom of Si took the place of one of Ta or N in a supercell of 54 atoms that repeats every 9.3 Å, and the atoms were relaxed in the fixed cell. Each of two unlike sites was calculated.", "No site between the atoms was calculated. Each relaxation kept its starting symmetry, so a lower form with less would have been missed. Zero-point motion and the entropy of vibrations are left out.", "The values leave out spin–orbit coupling."], "structure": {"cell": {"a": 4.396}, "sites": [["Ta", "4a", 0, 0, 0], ["N", "4b", 0.5, 0.5, 0.5]], "relaxed_in": "r²SCAN", "starting_structure": "a calculated one from the Materials Project"}, "values": {"replaces": "Ta", "heat_of_solution_from_its_element_eV": -0.02, "chemical_potential_of_the_replaced_atom_for_that_heat_from_its_element_eV": -0.6, "heat_of_solution_at_saturation_eV": 0.75, "change_of_volume_Å3_per_solute_atom": -5.0, "strongest_binding_with_a_neighbouring_vacancy_that_is_not_rare_at_that_chemical_potential_eV": null}, "ground_state": {"method": "r²SCAN", "program": "dft", "energy_above_hull_meV_per_atom": 397, "magnetic_order": "none"}, "notes_on_the_results": {"notes": ["With a vacancy of N at 2.20 Å, a check fails. The crystal itself has a lower form, into which the defect lets it relax. With the atom put back, the supercell of 54 atoms relaxes to 41 meV per atom under the crystal, or 2.20 eV in all. There N has moved furthest, by 0.30 Å, and to within 0.1 Å the space group is I4mm. The electrons or holes that it frees crowd the bands of so small a supercell, which can make its energy far too high. So any figure below for the binding energy is only as calculated, and doesn't count as a value.", "Its heat of solution on Ta is −0.02 eV, counted from Si (space group Fd-3m). That is for the growth of the host that favours the solute most, with a chemical potential, counted from the element at 0 K, of −0.60 eV for Ta, in equilibrium with solid Ta₅N₆ from the Materials Project. It would be 3.01 eV on N, in the growth that favours each. At saturation the heat on Ta is 0.75 eV, with chemical potentials, counted from the elements at 0 K, of −0.78 eV for Si and −0.60 eV for Ta, in equilibrium with solid Ta₅N₆ from the Materials Project and solid Ta₅Si₃ from the Materials Project. The higher that is, the less dissolves. The host lies 289 meV per atom above its competing phases, which set the chemical potentials. Its own atoms' are on average that much higher, and one element's may be several times that, which would shift the heats.", "Relaxing moves the nearest atoms: 6 N by 0.34 Å inwards on average. By the cell's stress and the host's bulk modulus, each atom of Si would shrink the crystal by 5.0 Å³, or 47% of a mean atom's volume. For the fixed cell's strain, 0.03 eV has been taken off its energy there. No moment was put on the solute.", "Its binding energy with a vacancy of N at 2.20 Å is −0.64 eV, so they repel. There the Si, which is on Ta, moves 0.65 Å towards the empty site, which is 30% of the way. With other neighbours it is 0.15 eV for Ta at 3.11 Å. Each is counted from the solute and the vacancy in cells of their own, with every cell corrected for its strain. A lone vacancy takes −2.79 eV on N and −2.47 eV on Ta, in the growth for which the heat of solution is given. A kind that takes over 0.3 eV more than the cheapest is rare, and its binding doesn't count.", "With a vacancy of Ta at 3.11 Å, a check fails. The crystal itself has a lower form, into which the defect lets it relax. With the atom put back, the supercell of 54 atoms relaxes to 45 meV per atom under the crystal, or 2.43 eV in all. There Ta has moved furthest, by 0.28 Å, and to within 0.1 Å the space group is Imm2. The electrons or holes that it frees crowd the bands of so small a supercell, which can make its energy far too high. That bears on no value, but does on any figure above for that site or pair.", "The remaining notes are on the crystal's structure and ground state.", "The crystal lies 397 meV per atom above another structure of this formula, a measured one (COD 2106407) in space group P-62m."]}, "run_times": {"this_property": ["Choice of a supercell: 3 s on 16 vCPUs (Intel Xeon).", "r²SCAN single point, 5 runs: from 3 s (2 atoms, 21×21×21 k-mesh) to 43 s (54 atoms, 7×7×7 k-mesh) on 4 vCPUs, summing to 73 s.", "r²SCAN single point, 14 runs: from 12 s (53 atoms, 3×3×3 k-mesh, spin-polarised) to 2.2 min (53 atoms, 7×7×7 k-mesh) on 16 vCPUs (AMD EPYC), summing to 11 min.", "r²SCAN single point (54 atoms, 7×7×7 k-mesh): 3 s on one H100 GPU.", "r²SCAN relaxation in a fixed cell, 10 runs (3×3×3 k-mesh): from 11 s (54 atoms, 5 steps) to 67 s (53 atoms, 13 steps) on 16 vCPUs, summing to 4.9 min.", "r²SCAN relaxation in a fixed cell, 2 runs (54 atoms, 3×3×3 k-mesh): 30 s (6 steps) and 42 s (7 steps) on 4 vCPUs (Intel Xeon).", "Together these used 4.4 vCPU-hours and 3 s of an H100.", "Its runs, timed or not, include those on the perfect crystal, but not any shared ones behind its elements' energies and its competing phases."]}}